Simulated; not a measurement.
{"formula": "ZnPt12O16", "space_group": "Fm-3", "property": "band gap", "method": {"name": "HSE06, without phonons or spin–orbit coupling, but for the values that name the coupling", "program": "dft", "known_error": "In our tests HSE06 closed several narrow gaps, of up to 0.3 eV, and an optical one of 0.75 eV. A zero can also be false where the real crystal has a lower symmetry."}, "notes": ["The calculation keeps the crystal's symmetry, so it could miss a gap that needs orbitals or charges to order, or atoms to pair."], "values": {"band_gap_eV": 0.0, "band_gap_with_spin_orbit_eV": 0.0}, "structure": {"cell": {"a": 11.259}, "sites": [["Zn", "4a", 0, 0, 0], ["Pt", "48h", 0, 0.1255, 0.2514], ["O", "32f", 0.1162, 0.1162, 0.1162], ["O", "32f", 0.3726, 0.3726, 0.3726]], "relaxed_in": "r²SCAN", "starting_structure": "a guess, made by putting other elements into another crystal's structure, and relaxing or resizing it with learned potentials"}, "ground_state": {"method": "r²SCAN", "program": "dft", "energy_above_hull_meV_per_atom": 0, "band_gap_eV": 0.0, "band_gap_with_spin_orbit_eV": 0.0, "magnetic_order": "none"}, "notes_on_the_results": {"notes": ["When HSE06 is made self-consistent with spin–orbit coupling, there is still no gap."]}, "run_times": {"this_property": ["HSE06 single point with band energies (29 atoms, 4×4×4 k-mesh, bands at 5 k-points): 48 s on 32 vCPUs (Intel Xeon).", "HSE06 single point (29 atoms, 4×4×4 k-mesh): 51 s on 16 vCPUs (Intel Xeon).", "r²SCAN+SOC single point with band energies (29 atoms, 5×5×5 k-mesh, with a search for the band edges over many further k-points): 45 s on 16 vCPUs (Intel Xeon).", "HSE06+SOC single point with band energies (29 atoms, 4×4×4 k-mesh, bands at 1 k-point): 19 min on 16 vCPUs (Intel Xeon).", "Together these used 5.9 vCPU-hours."]}}